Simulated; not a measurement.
{"formula": "MnF3", "space_group": "P321", "property": "relaxed structure and formation energy", "method": {"name": "r²SCAN+U (U = 1.7 eV on Mn)", "program": "dft", "known_error": "On oxides and halides with a U in our tests, it missed measured formation enthalpies by 0.03 eV per atom and volumes by 1% on average. Its competing phases and elements may have used any of our builds. Put on one zero, their energies agreed within 0.13 meV per atom in nine of ten, but about one magnetic run in fifty ended in another state."}, "notes": ["A learned potential took the relaxation's first steps, and DFT finished it. No distortion of lower symmetry was looked for, except any that an order of spins or orbitals brings, so the crystal may be unstable against one.", "The hull is built from a list of measured and predicted phases of these elements, in the same method. Most of those were relaxed by a learned potential and then loosely by DFT, which in a few left the potential's cell as it was.", "The energies of the metals with a U, and of O₂, F₂ and Cl₂, each have a shift that is fitted to measured formation enthalpies.", "In our tests on fluorides of Cr and Co, the method favoured the metal's higher valence by about 0.2 eV per metal atom, which bears on the energy above the hull.", "A label such as Mn1 counts that element's sites, in the structure's order.", "The formation energy is relative to Mn's fitted energy and F₂'s fitted energy.", "In our tests on five chlorides and bromides, the gap in r²SCAN with a U was up to 1.5 eV too narrow. We have tested no fluoride, whose gap may be several eV too narrow.", "r²SCAN+U can choose the wrong magnetic order, or give one to a crystal that really has none."], "caution": "Some of these results are doubtful; see the notes after them.", "values": {"formation_energy_eV_per_atom": -2.755, "energy_above_hull_meV_per_atom": 19, "band_gap_eV": 0.87, "gap_is_direct": true, "least_direct_gap_eV": 0.87, "density_g_per_cm3": 3.95, "volume_Å3_per_atom": 11.76, "magnetic_order": "ferromagnetic", "kind_of_order_is_decided_in_this_method": true, "net_moment_μB_per_formula_unit": 4.0, "dimensions_of_bonding": 3, "is_polar": false, "nearest_neighbours_Å": {"Mn–F": 1.81}, "neighbours": {"Mn1": "6 F (2 at 1.81, 2 at 2.01 and 2 at 2.02 Å) [MnF₆ octahedron, uneven bonds, angles 87 to 98°]", "Mn2": "6 F (2 at 1.86, 2 at 1.88 and 2 at 2.10 Å) [MnF₆ octahedron, uneven bonds, angles 87 to 96°]", "F1": "2 Mn at 1.86 and 2.02 Å (137° apart)", "F2": "2 Mn at 1.88 and 2.01 Å (138° apart)", "F3": "2 Mn at 1.81 and 2.10 Å (137° apart)"}, "shortest_distances_of_other_pairs_Å": {"Mn–Mn": 3.61}, "lowest_mixture_of_other_formulas": [{"formula": "Mn2F7", "space_group": "P2_1", "share_of_atoms": 0.562, "formation_energy_eV_per_atom": -2.565, "structure_is_from": "the Materials Project"}, {"formula": "Mn2F5", "space_group": "P-1", "share_of_atoms": 0.438, "formation_energy_eV_per_atom": -2.855, "structure_is_from": "our own calculations"}], "energy_above_that_mixture_meV_per_atom": -63}, "measured": ["Measured on MnF3 (triclinic, distorted rhombohedral, P-1): density 3.66 g/cm³ (powder, X-ray diffraction).", "Measured on MnF3 (C2/c): formation enthalpy -1071 kJ/mol (298.15 K).", "Measured on MnF3 (C2/c): formation enthalpy -256 kcal/mol, or -2.78 eV/atom (298 K, mass spectrometry and calorimetry).", "Measured on MnF3 (C2/c): volume 12.55 Å³/atom (diffraction)."], "structure": {"cell": {"a": 8.404, "c": 4.613}, "sites": [["Mn", "3e", 0.3328, 0, 0], ["Mn", "3f", 0.664, 0, 0.5], ["F", "6g", 0.0974, 0.5559, 0.2603], ["F", "6g", 0.1141, 0.8751, 0.2639], ["F", "6g", 0.2034, 0.4324, 0.7735]], "relaxed_in": "r²SCAN+U (U = 1.7 eV on Mn)", "before_relaxation": {"source": "a calculated one from the Materials Project", "space_group": "P321", "cell": {"a": 8.577, "c": 4.695}, "sites": [["Mn", "3e", 0.3301, 0, 0], ["Mn", "3f", 0.6631, 0, 0.5], ["F", "6g", 0.0959, 0.5543, 0.2593], ["F", "6g", 0.1142, 0.8739, 0.2631], ["F", "6g", 0.2022, 0.4285, 0.7713]]}}, "notes_on_the_results": {"notes": ["Through its 6 F, each Mn shares corners with 6 Mn (Mn–F–Mn 137 to 138°).", "The crystal lies 19 meV per atom above another structure of this formula, a measured one (COD 2310706) in space group C2/c. That structure has a formation energy of −2.774 eV per atom and 12.6 Å³ per atom, and is listed with 8 atoms in its primitive cell. On its own mesh of k-points, that structure's gap is 0.8 eV in r²SCAN+U (a full calculation may find another magnetic order, and a gap that differs by about 1 eV).", "The gap depends on the magnetic order: on the k-points of the final runs in r²SCAN+U, an order with opposed spins at +13.6 meV per Mn has a gap about 0.4 eV wider than the given order's.", "Occupations of the d shells' natural orbitals, out of 1 for each spin, with U = 1.7 eV on Mn: Mn1, majority 0.99 × 3, 0.96, 0.39 and minority 0.20, 0.11, 0.08, 0.07, 0.04; Mn2, majority 0.99 × 3, 0.96, 0.39 and minority 0.20, 0.11, 0.08, 0.06 × 2.", "The electrons with a U may settle in several states, and this is the lowest that a search found in this cell.", "The band gap is direct, at H. Both edges of the gap belong to the majority spin."]}, "run_times": {"relaxation_and_ground_state": ["The learned potential PET-OMat, first guess at the structure, which DFT may not use (24 atoms): 10 s on 4 vCPUs (AMD EPYC).", "r²SCAN+U single point, 6 runs (24 atoms, spin-polarised): from 20 s to 28 s (both of those: 36 k-points) on 4 vCPUs (AMD EPYC), summing to 2.3 min.", "r²SCAN+U single point, 14 runs (spin-polarised): from 11 s (24 atoms, 96 k-points, light settings) to 75 s (96 atoms, 28 k-points, light settings) on 16 vCPUs (AMD EPYC), summing to 7.1 min.", "r²SCAN+U search for the lowest filling of the orbitals, 2 runs (24 atoms, 16 k-points, spin-polarised, light settings): 18 to 34 s each on 4 vCPUs (AMD EPYC).", "r²SCAN+U relaxation, 5 runs (spin-polarised): from 19 s (48 atoms, 16 k-points, 5 steps) to 69 s (48 atoms, 90 k-points, 2 steps) on 16 vCPUs, summing to 2.9 min.", "r²SCAN+U single point with band energies, 2 runs (24 atoms, 180 k-points, spin-polarised): 25 s (bands at 4 k-points) and 39 s (bands at 71 k-points) on 16 vCPUs (AMD EPYC).", "Together these used 3.2 vCPU-hours."]}}